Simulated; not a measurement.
{"material": "Pm-3m MgAg(110) on Fm-3m Ag(110)", "family": "joints between two conductors", "design": {"substrate": "Ag", "film": "MgAg", "fit": 1}, "method": "One abrupt interface between two stoichiometric slabs in vacuum, at 0 K, with the film strained to the substrate. Indices are on the axes of each space group's standard setting. Each crystal was relaxed beforehand in r²SCAN+rVV10 in VASP. The learned potential PET-MAD ranked its faces and endings, and with D3 chose the arrangement, and but for magnetic metals and some other magnets set the film's thinning and inner displacements and each slab's far face, which DFT holds as they are. r²SCAN+rVV10 in our DFT code (PAW, 480 eV, dipole correction) relaxed up to 6 Å on each side of the interface, and the same atoms of each slab alone, for up to three pairs of endings. The values are those of the pair with the highest work of separation less the cost of its two cuts, which is the potential's less what the bare slabs gain in DFT.", "check_against_measurements": {"summary": "The works were compared with published values for 30 pairs. The 6 pairs of solid elements, whose values rest on estimated surface energies, were 0.27 J/m² off (root mean square), but the 24 of a metal on a carbide, nitride or boride, mostly measured as liquid drops and then raised by 28% (the median by which the solid metals' calculated surface energies exceed their liquids' measured surface tensions), were 1.3 J/m² too high on average, and their differences hardly beat predicting none (1.15 against 1.26 J/m²). The work functions of 41 faces, nearly all of elements, were 0.31 eV off, and 0.11 eV too low on average. Works between other compounds, and the distance, are unchecked. About a fifth of the library was added after this comparison: most of its magnets, ordered alloys and semimetals, every crystal of over 24 atoms, and those with Pr, Nd or a noble gas.", "properties": {"work of separation": {"bar": "missed, with an error in a change of 1.18 J/m², against a bar of 0.45 and 1.44 for predicting no change", "least_change_taken_as_resolved": "1.45 J/m²"}, "contact potential": {"bar": "missed, with an error in a change of 0.41 eV, against a bar of 0.30 and 0.82 for predicting no change", "least_change_taken_as_resolved": "0.45 eV"}}}, "warnings": ["Nothing tests how far the two crystals would react in time, or whether this interface could be grown. Other faces, endings or oxygen contents can give very different values."], "substrate": {"formula": "Ag", "space_group": "Fm-3m", "lattice_lengths_A": [4.083, 4.083, 4.083], "face": "(110)", "cells_in_the_ending": 1, "outer_planes_before_relaxing": "Ag, Ag at 1.4 Å, Ag at 2.9 Å", "bare_work_function_eV": 4.22}, "film": {"formula": "MgAg", "space_group": "Pm-3m", "lattice_lengths_A": [3.286, 3.286, 3.286], "face": "(110)", "cells_in_the_ending": 1, "outer_planes_before_relaxing": "MgAg, MgAg at 2.3 Å", "on_the_relaxed_bare_face": "each element's outermost atom lies at a depth of 0.0 Å for Mg and 0.2 Å for Ag", "note": "The lattice lengths are the unstrained crystal's, and the bare levels the strained film's.", "bare_work_function_eV": 4.08}, "fit": "3 cells of MgAg(110) on 4 of Ag(110), with [1-11] along [1-10], in 47.1 Å² and 62 atoms; the film is strained by +1.5% and +1.5% in the plane and −0.8% along its normal", "values": {"work_of_separation_J_per_m2": 2.01, "shortest_distance_across_A": 2.67, "contact_potential_eV": -0.14}, "standard_errors": {}, "definitions": {"work_of_separation_J_per_m2": "The energy to part the interface into two relaxed slabs, with the film still strained.", "shortest_distance_across_A": "The shortest distance between an atom of the substrate and one of the film.", "contact_potential_eV": "The film's work function less the substrate's, on the bare faces that join."}, "search": ["the learned potential PET-MAD, with D3's dispersion, relaxed 32 placings, and has a work of separation of 2.17 J/m² for this one", "MgAg ends, before relaxing and in one cell of its face, in MgAg, MgAg at 2.3 Å"], "other_endings": [], "bonding": "shortest distance across 2.67 Å (Mg–Ag, the film's atom first); contacts within 1.17 times their covalent radii and 0.7 Å of both atoms' shortest: Mg–Ag 12.7 per nm² at 2.67–2.85 Å, Ag–Ag 12.7 per nm² at 2.75–2.90 Å", "structure": {"cell_A": [[5.774, 0.0, 0.0], [0.0, 8.165, 0.0], [0.0, 0.0, 34.56]], "symbols": "Ag Ag Ag Ag Ag Ag Ag Ag Ag Ag Ag Ag Ag Ag Ag Ag Ag Ag Ag Ag Ag Ag Ag Ag Ag Ag Ag Ag Ag Ag Ag Ag Mg Ag Mg Ag Mg Ag Mg Ag Mg Ag Mg Ag Mg Ag Mg Ag Mg Ag Mg Ag Mg Ag Mg Ag Mg Ag Mg Ag Mg Ag", "substrate_atoms": 32, "positions_from_the_learned_potential_A": [[1.44, 2.04, 6.61], [0.0, 0.0, 7.94], [1.45, 2.04, 9.44], [0.0, 0.0, 10.86], [1.44, 2.04, 12.31], [5.76, 0.02, 13.73], [1.47, 2.04, 15.25], [0.1, 0.02, 16.56], [1.44, 6.12, 6.61], [0.0, 4.08, 7.94], [1.45, 6.12, 9.44], [0.0, 4.08, 10.86], [1.44, 6.13, 12.31], [0.0, 4.06, 13.73], [1.42, 6.14, 15.2], [5.67, 4.06, 16.54], [4.33, 2.04, 6.61], [2.89, 0.0, 7.94], [4.33, 2.04, 9.44], [2.89, 0.0, 10.86], [4.32, 2.04, 12.31], [2.88, 0.0, 13.75], [4.3, 2.04, 15.24], [3.01, 8.08, 16.6], [4.33, 6.12, 6.61], [2.89, 4.08, 7.94], [4.33, 6.12, 9.44], [2.89, 4.08, 10.86], [4.33, 6.13, 12.3], [2.88, 4.08, 13.75], [4.34, 6.1, 15.19], [2.76, 4.15, 16.6], [0.0, 6.1, 27.95], [2.89, 6.1, 27.75], [1.93, 4.73, 25.56], [0.97, 7.45, 25.63], [0.0, 6.09, 23.32], [2.89, 6.09, 23.32], [2.02, 4.77, 21.06], [0.86, 7.4, 20.98], [0.07, 6.1, 18.47], [2.95, 6.09, 18.69], [1.92, 0.65, 27.95], [4.81, 0.65, 27.75], [3.85, 7.45, 25.56], [2.89, 2.01, 25.63], [1.93, 0.65, 23.32], [4.81, 0.65, 23.32], [3.76, 7.42, 21.09], [2.9, 2.02, 20.98], [1.72, 0.74, 18.77], [4.62, 0.54, 18.92], [3.85, 3.37, 27.95], [0.96, 3.37, 27.75], [0.0, 2.01, 25.56], [4.81, 4.73, 25.63], [3.85, 3.37, 23.32], [0.97, 3.37, 23.32], [0.01, 2.01, 21.05], [4.91, 4.79, 20.96], [4.07, 3.26, 18.73], [1.17, 3.46, 18.89]], "relaxed_positions_A": [[1.44, 2.04, 6.61], [0.0, 0.0, 7.94], [1.45, 2.04, 9.44], [0.0, 0.0, 10.86], [1.45, 2.04, 12.32], [5.76, 0.02, 13.74], [1.47, 2.04, 15.27], [0.1, 0.02, 16.57], [1.44, 6.12, 6.61], [0.0, 4.08, 7.94], [1.45, 6.12, 9.44], [0.0, 4.08, 10.86], [1.44, 6.12, 12.32], [0.01, 4.06, 13.73], [1.43, 6.14, 15.21], [5.67, 4.06, 16.57], [4.33, 2.04, 6.61], [2.89, 0.0, 7.94], [4.33, 2.04, 9.44], [2.89, 0.0, 10.86], [4.32, 2.04, 12.32], [2.88, 0.0, 13.75], [4.31, 2.04, 15.27], [3.02, 8.07, 16.62], [4.33, 6.12, 6.61], [2.89, 4.08, 7.94], [4.33, 6.12, 9.44], [2.89, 4.08, 10.86], [4.33, 6.12, 12.32], [2.89, 4.08, 13.75], [4.35, 6.1, 15.21], [2.76, 4.17, 16.62], [-0.0, 6.1, 28.07], [2.89, 6.1, 27.87], [1.93, 4.74, 25.68], [0.96, 7.46, 25.75], [0.0, 6.1, 23.44], [2.89, 6.1, 23.44], [2.02, 4.77, 21.14], [0.85, 7.4, 21.03], [0.05, 6.1, 18.47], [2.94, 6.1, 18.74], [1.92, 0.66, 28.07], [4.81, 0.66, 27.87], [3.85, 7.46, 25.68], [2.89, 2.02, 25.75], [1.93, 0.65, 23.44], [4.81, 0.65, 23.44], [3.75, 7.43, 21.15], [2.9, 2.02, 21.04], [1.73, 0.74, 18.8], [4.62, 0.53, 18.96], [3.85, 3.38, 28.07], [0.96, 3.38, 27.87], [0.0, 2.02, 25.68], [4.81, 4.74, 25.75], [3.85, 3.38, 23.44], [0.96, 3.38, 23.44], [0.01, 2.02, 21.12], [4.92, 4.8, 21.0], [4.07, 3.27, 18.77], [1.18, 3.48, 18.94]], "largest_force_eV_per_A": 0.017}, "run_times": ["structure search with the learned potential PET-MAD and D3 (62 atoms): 84 s on 16 vCPUs (AMD EPYC).", "r²SCAN+rVV10 relaxation of a slab in our DFT code, 3 runs (30 to 62 atoms): 51 to 195 s each on 16 vCPUs (Intel Xeon).", "r²SCAN+rVV10 single point of a slab in our DFT code, 3 runs (30 to 62 atoms): 38 to 162 s each on 16 vCPUs (AMD EPYC, Intel Xeon)."]}